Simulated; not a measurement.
{"formula": "VS2Cl2", "space_group": "C2/m", "property": "refractive index and optical absorption", "method": {"name": "r²SCAN+rVV10 by independent particles, moved to HSE06's gap, without excitons, local fields, phonons or spin–orbit coupling", "program": "dft", "known_error": "We have no test on magnets, and in our tests on 54 other crystals with direct gaps over 1.2 eV, it missed the refractive index measured below the gap by 3% on average."}, "notes": ["In a magnet one shift for all transitions is crude, and those within an ion's own shell, which colour many such crystals, are missing. Local fields would lower the index and the absorption most for light polarised perpendicular to its layers. In our tests on four layered semiconductors, that index less the one within the layers was 0.2 to 0.6 too high, so a large birefringence may be half the real one, and a small one many times too small or of the wrong sign.", "HSE06 can hold up moments and open a false gap in a compound that is really a metal, as many with one d electron or a mixed valence are.", "The onsets share the error of HSE06's gap. In our tests on 44 magnetic insulators of 3d metals, HSE06 missed the measured gap, mostly an edge of absorption, by 0.7 eV on average, and was usually too wide.", "The remaining notes are on the crystal's structure and ground state.", "Without a U, the gap in r²SCAN+rVV10 of a compound with moments on an open d shell can be several times too narrow.", "r²SCAN+rVV10 can choose the wrong magnetic order, or give one to a crystal that really has none."], "values": {"refractive_index_at_long_wavelengths": 2.38, "electronic_permittivity": 5.69, "refractive_index_at_589_nm": 2.53, "refractive_index_at_589_nm_by_polarisation": {"perpendicular to the ab plane": 2.42, "along b": 2.57, "along a": 2.59}, "birefringence_at_long_wavelengths": 0.13, "birefringence_at_589_nm": 0.167, "abbe_number": null, "onset_of_direct_absorption_at_1_per_μm_eV": 2.77, "onset_above_band_gap_eV": 0.29, "onset_of_direct_absorption_at_10_per_μm_eV": 3.64, "direct_absorption_at_589_nm_per_μm": 0, "efficiency_of_an_ideal_solar_cell_0.5_μm_thick_by_direct_absorption_percent": 6.8}, "structure": {"cell": {"a": 6.129, "b": 11.048, "c": 6.548, "beta": 112.01}, "sites": [["V", "4g", 0, 0.1394, 0], ["S", "4i", 0.1368, 0, 0.3103], ["S", "4i", 0.327, 0, 0.1236], ["Cl", "8j", 0.2229, 0.2116, 0.7694]], "relaxed_in": "r²SCAN+rVV10", "starting_structure": "a calculated one from the Alexandria database"}, "ground_state": {"method": "r²SCAN+rVV10", "program": "dft", "energy_above_hull_meV_per_atom": 39, "magnetic_order": "antiferromagnetic"}, "notes_on_the_results": {"notes": ["Every transition is moved up by 1.24 eV, which makes the least direct gap 2.66 eV, as in HSE06. The band gap in HSE06 is 2.49 eV, and without phonons nothing is absorbed between the two.", "The transition across r²SCAN+rVV10's least direct gap is forbidden or nearly so: its Kane energy 2|p|²/m is under 0.01 eV. The first transition at that point whose mean Kane energy is 1 eV or more lies 2.24 eV higher.", "Some polarisation reaches 1 per μm at 2.74 eV, and at 3.11 eV all of them do, a spread of 0.37 eV. The first polarisation lies at 5° from a and the last nearly perpendicular to the ab plane, 79° apart.", "Up to 10 eV, the mean ε₂, smoothed by 0.1 eV, has a peak of 8.5 at 5.0 eV.", "The mean index rises by 0.1456 from 656 to 486 nm, for an Abbe number of 10.5, which doesn't count, since the crystal absorbs at or near those wavelengths.", "Sunlight (AM1.5G) offers 6.4 mA/cm² above the band gap of 2.49 eV, of which a film 500 nm thick on a mirror, with no reflection at its front, absorbs 3.4 by direct transitions. With only the radiative loss of a perfect absorber with that gap, a film's efficiency would be 6.8%."]}, "run_times": {"this_property": ["HSE06 single point with band energies (20 atoms, 24 k-points, bands at 5 k-points, spin-polarised): 47 s on 16 vCPUs (Intel Xeon).", "r²SCAN+rVV10 single point with independent-particle optics (20 atoms, 90 k-points, 177 bands, k·p interpolation between the k-points, spin-polarised): 69 s on 16 vCPUs (Intel Xeon).", "r²SCAN+rVV10 single point with independent-particle optics (20 atoms, 90 k-points, 1 k-point for the optics, 49 empty bands, spin-polarised): 23 s on 16 vCPUs (AMD EPYC).", "Together these used 37 vCPU-minutes."]}}